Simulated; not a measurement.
{"formula": "GaN", "space_group": "P6_3mc", "property": "the elastic constants, and the bulk, shear and Young's moduli", "method": {"name": "small strains, starting from the crystal as relaxed in rVV10", "program": "VASP 6.6.1", "run_in": "rVV10", "as_run": ["VASP strained the relaxed crystal, in rVV10."], "in_general": "The cell is strained slightly along each independent direction, its atoms are relaxed, and the elastic constants are read from the stresses, in the ground state's own method and magnetic order. The moduli are Hill's means for a dense polycrystal at 0 K. They say how a perfect crystal gives at first, and nothing of when it yields or breaks. Our DFT code, VASP or ABINIT gives the forces and stresses, and our own scripts fit the constants to them. Outside our DFT code they also relax the atoms, and they correct VASP's stress for its cutoff."}, "notes": ["VASP strained the relaxed crystal, in rVV10."], "values": {"bulk_modulus_in_GPa": 166, "shear_modulus_in_GPa": 103, "Young's_modulus_in_GPa": 256}, "structure": {"cell": {"a": 3.236, "c": 5.28}, "sites": [["Ga", "2b", "1/3", "2/3", 0], ["N", "2b", "1/3", "2/3", 0.3763]], "relaxed_in": "rVV10", "starting_structure": "a calculated one from the Materials Project"}, "notes_on_the_results": {"notes": ["Elastic constants in GPa (atoms relaxed under strains of about 1%, x along a and y in the plane of a and b): C₁₁ = 317, C₁₂ = 108, C₁₃ = 73.5, C₃₃ = 348, C₄₄ = 87.4.", "A polycrystal, by Hill's mean: bulk modulus 166 GPa, shear modulus 103 GPa, Young's modulus 256 GPa, Poisson's ratio 0.24."]}, "run_times": {"this_calculation": ["The learned potential PET-OMat, finite-difference Hessian to precondition DFT's relaxation, 4 runs (4 atoms): 10 to 11 s each on 4 vCPUs (AMD EPYC), summing to 41 s.", "VASP, rVV10 relaxation in a fixed cell for the elastic constants, 4 runs (4 atoms, 486 k-points): from 47 s (2 steps) to 78 s (3 steps) on 16 vCPUs, summing to 4.0 min.", "Together these used 67 vCPU-minutes."]}}